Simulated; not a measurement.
{"material": "amorphous Al₀.₅Ta₀.₅O₁.₇₁N₀.₁₉ on monolayer MoSe₂", "family": "amorphous insulators on monolayer channels", "design": {"channel": "MoSe2", "host": "Ta", "guest": "Al", "share": 0.5, "nitrogen": 0.1}, "what": "one periodic stack of amorphous Al₀.₅Ta₀.₅O₁.₇₁N₀.₁₉ and monolayer MoSe₂, with two interfaces", "formula": "Al22Mo12Ta22H8N8O80Se24", "method": "A stack is periodic, with one perfect trigonal prismatic sheet of 12 formula units between the two faces of a film of the insulator. The film was melted and quenched alone by the learned potential PET-MAD, with every mass set to 25 u, and four hydrogens on each face, which extra anions balance (two H₂O in an oxide). Restraints kept it within 21 Å, the anions apart, and each hydrogen on an anion near its face. That potential, with D3's dispersion, laid the sheet on the film and set the stack's height. Then r²SCAN+rVV10 relaxed its atoms for up to about eight steps at Γ, and r²SCAN at one other k-point lined up the sheet and the film's middle by the potentials at their atoms. The insulator's edges are medians over 6 cells of the glass alone, which PET-MAD quenched and r²SCAN relaxed. They are from PBE0 with 1/ε∞ of exact exchange, in one snapshot of PET-MAD's zero-point and 300 K vibrations. The sheet is cut from the 2H crystal, as r²SCAN+rVV10 relaxes that. Its edges are the free sheet's in HSE06, each moved as spin–orbit coupling moves r²SCAN's. The code is our DFT code, but for the crystal, the spin–orbit shifts and the glass's ε∞, which are VASP's.", "check_against_measurements": {"summary": "This method failed its check, against 20 barriers for holes by photoemission on MoS₂ and WS₂ of one or more layers. A change of insulator was 1.31 eV off (root mean square), where 0.5 was allowed and predicting no change gives 1.28. The values were 1.0 eV off, and the worst, one each of TiO₂ and ZnO, 2.5 eV. Three changes of channel on silica were 0.95 eV off, against 0.57. Six conduction edges by internal photoemission were from 0.4 eV too low to 1.4 eV too high. These figures are from before hydrogen was tethered to the anions in the melt. The channel's gap, which the barrier for electrons subtracts, is unchecked, as are the density, the permittivity and the bonds.", "properties": {}}, "caveats": ["The barriers rest on the dipoles of the film's faces, which the potential and the assumed amount of hydrogen set, and the standard errors leave that out. The potential feels no long-range field, and nothing keeps a film unpolarised. So a stack's barriers are for the film's middle, between faces whose own can differ by 2 eV. An insulator that is grown on a sheet may meet it quite differently, and its screening of the sheet's gap isn't included.", "A stack has a gap if r²SCAN gives it over 0.3 eV at its one k-point. The others are averaged in, and the mean is unsound if they are the majority.", "By our own rule, a cell is partly crystallised if its cations' strongest Bragg peak is over half a perfect crystal's. Glassy ones have 0.15 to 0.4 of it, and some lie between.", "The hybrid's gaps of these glasses can miss those of real films by about 2 eV either way. Silica's is 9.9 eV against a measured 8.9 (Afanas'ev and Stesmans, 2000).", "The quick quench leaves defects in some films, such as molecules of water, or silicon with under four anions."], "this_stack": {"electron_barrier_ev": 0.346, "hole_barrier_ev": 3.198, "r2scan_gap_at_one_k_point_ev": 1.613}, "mean_of_all_stacks": {"electron_barrier_ev": 0.963, "hole_barrier_ev": 2.58, "percent_with_a_gap": 100.0}, "partly_crystallised": false, "strongest_bragg_peak_of_the_cations": 0.181, "closest_pair_across_without_hydrogen": {"atoms": "Se–O", "angstrom": 2.89}, "hydrogens_on_no_anion": 0, "oxygens_with_two_or_more_hydrogens": 0, "quench_ps": 14.1, "structure_from_learned_potential": {"lattice_angstrom": [[11.46, 0.0, 0.0], [-5.73, 9.924, 0.0], [0.0, 0.0, 27.674]], "sites_fractional": [["Mo", 0.1415, 0.6454, 0.061], ["Se", 0.8056, 0.3106, 0.0009], ["Se", 0.8082, 0.3119, 0.1207], ["Mo", 0.3072, 0.9783, 0.0616], ["Se", 0.9749, 0.6445, 0.001], ["Se", 0.9747, 0.6457, 0.1205], ["Mo", 0.1406, 0.1451, 0.0607], ["Se", 0.8069, 0.8105, 0.0007], ["Se", 0.8078, 0.8118, 0.1203], ["Mo", 0.3085, 0.4788, 0.061], ["Se", 0.9737, 0.1446, 0.0005], ["Se", 0.9718, 0.1439, 0.119], ["Mo", 0.4738, 0.8108, 0.0617], ["Se", 0.1419, 0.4791, 0.001], ["Se", 0.14, 0.477, 0.1202], ["Mo", 0.4743, 0.3124, 0.0615], ["Se", 0.1418, 0.9785, 0.001], ["Se", 0.1384, 0.9779, 0.1203], ["Mo", 0.6408, 0.6447, 0.061], ["Se", 0.3086, 0.3122, 0.0012], ["Se", 0.3065, 0.3113, 0.1207], ["Mo", 0.8061, 0.9767, 0.0603], ["Se", 0.4747, 0.6457, 0.0014], ["Se", 0.4744, 0.6444, 0.1212], ["Mo", 0.6402, 0.1447, 0.0613], ["Se", 0.3088, 0.8128, 0.0015], ["Se", 0.3069, 0.8115, 0.1214], ["Mo", 0.808, 0.4786, 0.0609], ["Se", 0.4734, 0.1453, 0.0022], ["Se", 0.474, 0.1453, 0.1213], ["Mo", 0.9737, 0.8109, 0.0604], ["Se", 0.641, 0.4781, 0.0014], ["Se", 0.6419, 0.4792, 0.1209], ["Mo", 0.9735, 0.3115, 0.0603], ["Se", 0.639, 0.9774, 0.0018], ["Se", 0.6413, 0.9782, 0.121], ["O", 0.7035, 0.3432, 0.4779], ["Ta", 0.7152, 0.1593, 0.6775], ["O", 0.866, 0.5035, 0.7888], ["O", 0.5198, 0.6309, 0.6033], ["O", 0.3204, 0.9113, 0.874], ["O", 0.5006, 0.2951, 0.4006], ["Ta", 0.6035, 0.1551, 0.4976], ["O", 0.9013, 0.7669, 0.7291], ["Al", 0.7045, 0.8292, 0.4979], ["O", 0.7106, 0.6834, 0.5217], ["Al", 0.9456, 0.6039, 0.3619], ["Al", 0.033, 0.9187, 0.7525], ["O", 0.1674, 0.029, 0.7128], ["N", 0.8731, 0.9937, 0.5012], ["Ta", 0.0909, 0.4697, 0.2902], ["O", 0.1099, 0.2157, 0.21], ["O", 0.9575, 0.9856, 0.3668], ["N", 0.873, 0.1286, 0.6967], ["O", 0.0926, 0.3892, 0.7112], ["O", 0.7328, 0.4713, 0.5626], ["Al", 0.6039, 0.3279, 0.5926], ["O", 0.7139, 0.7431, 0.311], ["O", 0.5653, 0.8644, 0.3763], ["O", 0.1716, 0.8512, 0.5355], ["Al", 0.7699, 0.3226, 0.7934], ["Al", 0.4566, 0.4155, 0.4224], ["Al", 0.5509, 0.7402, 0.4179], ["O", 0.7006, 0.0514, 0.3047], ["O", 0.0652, 0.1546, 0.4336], ["O", 0.6842, 0.2743, 0.7352], ["O", 0.3524, 0.8123, 0.7789], ["O", 0.8695, 0.6267, 0.4646], ["O", 0.3248, 0.5782, 0.7723], ["Ta", 0.5334, 0.9696, 0.3344], ["O", 0.8957, 0.3311, 0.6498], ["Ta", 0.8753, 0.0914, 0.7668], ["O", 0.7363, 0.1354, 0.5273], ["O", 0.3441, 0.9053, 0.3767], ["O", 0.9596, 0.306, 0.2646], ["O", 0.9596, 0.7496, 0.3362], ["O", 0.3803, 0.5105, 0.6737], ["O", 0.484, 0.3808, 0.6037], ["O", 0.4034, 0.2163, 0.6989], ["Ta", 0.0286, 0.5223, 0.668], ["Al", 0.5794, 0.5889, 0.3287], ["O", 0.0934, 0.6561, 0.6214], ["Al", 0.1477, 0.701, 0.5633], ["O", 0.7592, 0.3019, 0.3186], ["Ta", 0.2719, 0.9068, 0.8098], ["Ta", 0.9637, 0.6483, 0.7493], ["O", 0.7812, 0.4887, 0.3811], ["O", 0.5135, 0.1336, 0.3432], ["Al", 0.6872, 0.7231, 0.58], ["Ta", 0.3301, 0.5903, 0.6048], ["O", 0.0778, 0.6642, 0.4055], ["Al", 0.5518, 0.8793, 0.6631], ["O", 0.5235, 0.8502, 0.8598], ["Al", 0.8411, 0.2089, 0.3105], ["O", 0.5355, 0.7905, 0.4808], ["O", 0.5888, 0.4456, 0.3112], ["O", 0.0361, 0.6019, 0.5186], ["O", 0.0391, 0.882, 0.4577], ["O", 0.2973, 0.3711, 0.3963], ["Al", 0.2931, 0.1642, 0.7497], ["O", 0.9493, 0.1983, 0.3534], ["O", 0.3217, 0.0606, 0.4672], ["O", 0.8649, 0.2375, 0.7935], ["Al", 0.5001, 0.9867, 0.8768], ["O", 0.1133, 0.6303, 0.7236], ["Ta", 0.2674, 0.4399, 0.7288], ["O", 0.6034, 0.4841, 0.7082], ["O", 0.7394, 0.8197, 0.4327], ["Ta", 0.3774, 0.0822, 0.4027], ["N", 0.5716, 0.0008, 0.7129], ["N", 0.5115, 0.4374, 0.4863], ["O", 0.4457, 0.8574, 0.2828], ["Ta", 0.0662, 0.7303, 0.4713], ["O", 0.6953, 0.8742, 0.565], ["O", 0.2773, 0.0505, 0.6082], ["Ta", 0.3953, 0.3542, 0.5425], ["O", 0.6339, 0.2704, 0.6468], ["O", 0.3146, 0.4576, 0.555], ["O", 0.6893, 0.3124, 0.8479], ["O", 0.9876, 0.5379, 0.3131], ["O", 0.2409, 0.1064, 0.3788], ["O", 0.4323, 0.5916, 0.3129], ["O", 0.7461, 0.6814, 0.6312], ["O", 0.4459, 0.97, 0.5251], ["O", 0.9401, 0.1477, 0.5944], ["Ta", 0.7129, 0.5057, 0.4987], ["N", 0.2273, 0.5803, 0.2439], ["Al", 0.5826, 0.3219, 0.7008], ["O", 0.9746, 0.9488, 0.2597], ["O", 0.2474, 0.0598, 0.2283], ["Al", 0.3157, 0.5236, 0.3653], ["Ta", 0.5921, 0.6122, 0.6692], ["O", 0.5408, 0.0575, 0.8155], ["Al", 0.8116, 0.0491, 0.5533], ["O", 0.1658, 0.3949, 0.3358], ["Ta", 0.0174, 0.2438, 0.6492], ["O", 0.6027, 0.1112, 0.9153], ["O", 0.2751, 0.3041, 0.7613], ["O", 0.2522, 0.1801, 0.5322], ["Al", 0.2648, 0.7288, 0.3967], ["O", 0.6573, 0.0317, 0.6274], ["O", 0.3002, 0.6916, 0.5527], ["O", 0.1508, 0.4582, 0.6256], ["O", 0.0098, 0.0455, 0.7787], ["O", 0.3951, 0.751, 0.6417], ["Al", 0.2537, 0.1238, 0.6591], ["O", 0.5548, 0.0924, 0.4348], ["Ta", 0.9361, 0.965, 0.4438], ["Al", 0.1263, 0.0994, 0.2438], ["O", 0.2629, 0.7715, 0.4613], ["Ta", 0.5515, 0.9315, 0.7781], ["O", 0.8835, 0.539, 0.6885], ["O", 0.5478, 0.5805, 0.3933], ["O", 0.1761, 0.1708, 0.3044], ["O", 0.2467, 0.6404, 0.3376], ["O", 0.1696, 0.2209, 0.6562], ["Ta", 0.8977, 0.8597, 0.3165], ["Al", 0.3964, 0.8067, 0.5024], ["N", 0.0885, 0.8135, 0.7907], ["Al", 0.3598, 0.6846, 0.287], ["N", 0.7196, 0.9374, 0.7856], ["Ta", 0.6418, 0.3445, 0.3484], ["O", 0.3627, 0.6443, 0.4122], ["O", 0.6068, 0.7713, 0.6919], ["N", 0.5021, 0.2085, 0.5448], ["Ta", 0.3162, 0.0486, 0.5406], ["Ta", 0.1146, 0.21, 0.3691], ["O", 0.3224, 0.085, 0.7961], ["H", 0.3255, 0.1181, 0.2097], ["H", 0.2339, 0.1375, 0.3172], ["H", 0.0461, 0.2412, 0.2213], ["H", 0.2387, 0.5625, 0.2089], ["H", 0.6074, 0.8533, 0.8665], ["H", 0.6439, 0.1953, 0.8963], ["H", 0.3181, 0.6618, 0.7756], ["H", 0.7151, 0.4004, 0.8602]]}, "structure_after_r2scan": {"lattice_angstrom": [[11.46, 0.0, 0.0], [-5.73, 9.924, 0.0], [0.0, 0.0, 27.674]], "sites_fractional": [["Mo", 0.0883, 0.5818, 0.0636], ["Se", 0.7556, 0.2492, 0.0039], ["Se", 0.7546, 0.2482, 0.1237], ["Mo", 0.2542, 0.9153, 0.0635], ["Se", 0.9219, 0.5818, 0.0035], ["Se", 0.9219, 0.5823, 0.1237], ["Mo", 0.088, 0.0818, 0.0631], ["Se", 0.7549, 0.748, 0.0031], ["Se", 0.7544, 0.7484, 0.1232], ["Mo", 0.255, 0.4149, 0.0632], ["Se", 0.9211, 0.0821, 0.0031], ["Se", 0.9199, 0.08, 0.123], ["Mo", 0.4214, 0.7485, 0.0635], ["Se", 0.0878, 0.415, 0.0035], ["Se", 0.0884, 0.4147, 0.1235], ["Mo", 0.4224, 0.2487, 0.0625], ["Se", 0.0881, 0.915, 0.0032], ["Se", 0.0875, 0.9156, 0.1235], ["Mo", 0.5882, 0.5816, 0.0632], ["Se", 0.2547, 0.2485, 0.0028], ["Se", 0.2571, 0.2486, 0.1223], ["Mo", 0.754, 0.9145, 0.0628], ["Se", 0.4215, 0.582, 0.0033], ["Se", 0.4215, 0.5816, 0.1235], ["Mo", 0.5884, 0.0818, 0.0632], ["Se", 0.2546, 0.7486, 0.0035], ["Se", 0.2549, 0.7491, 0.1234], ["Mo", 0.7554, 0.4155, 0.0637], ["Se", 0.4212, 0.0807, 0.0032], ["Se", 0.4219, 0.0825, 0.123], ["Mo", 0.9215, 0.7486, 0.0634], ["Se", 0.5898, 0.4158, 0.0029], ["Se", 0.5877, 0.4149, 0.1232], ["Mo", 0.9213, 0.2482, 0.0636], ["Se", 0.587, 0.9147, 0.0031], ["Se", 0.5885, 0.9151, 0.1234], ["O", 0.7137, 0.3635, 0.4772], ["Ta", 0.7214, 0.1718, 0.678], ["O", 0.8719, 0.5152, 0.7884], ["O", 0.5384, 0.664, 0.6012], ["O", 0.3229, 0.9062, 0.8722], ["O", 0.5158, 0.3138, 0.4001], ["Ta", 0.6187, 0.1755, 0.497], ["O", 0.9111, 0.7807, 0.7283], ["Al", 0.724, 0.8529, 0.4962], ["O", 0.7296, 0.7065, 0.521], ["Al", 0.9619, 0.6227, 0.3631], ["Al", 0.0443, 0.9313, 0.7521], ["O", 0.1781, 0.0432, 0.7119], ["N", 0.8906, 0.0199, 0.497], ["Ta", 0.1055, 0.4889, 0.2893], ["O", 0.1092, 0.2223, 0.21], ["O", 0.9691, 0.008, 0.3656], ["N", 0.8804, 0.1366, 0.6955], ["O", 0.1003, 0.4027, 0.7099], ["O", 0.7562, 0.4936, 0.5615], ["Al", 0.6256, 0.354, 0.5926], ["O", 0.7279, 0.7622, 0.3104], ["O", 0.5796, 0.8796, 0.3757], ["O", 0.1913, 0.875, 0.5356], ["Al", 0.7803, 0.3348, 0.7931], ["Al", 0.4731, 0.4349, 0.4218], ["Al", 0.5665, 0.7577, 0.4177], ["O", 0.7195, 0.0703, 0.306], ["O", 0.0866, 0.1744, 0.4324], ["O", 0.6919, 0.2859, 0.7352], ["O", 0.3594, 0.8174, 0.7742], ["O", 0.8895, 0.6476, 0.4631], ["O", 0.334, 0.5818, 0.7605], ["Ta", 0.5508, 0.9881, 0.3345], ["O", 0.9072, 0.3437, 0.6489], ["Ta", 0.8868, 0.1037, 0.7665], ["O", 0.7541, 0.1612, 0.5273], ["O", 0.3622, 0.9246, 0.3768], ["O", 0.9749, 0.3251, 0.2643], ["O", 0.9736, 0.7693, 0.3396], ["O", 0.3942, 0.5224, 0.6671], ["O", 0.5135, 0.417, 0.6039], ["O", 0.4149, 0.2306, 0.6991], ["Ta", 0.0427, 0.5397, 0.6672], ["Al", 0.5942, 0.6081, 0.3278], ["O", 0.1079, 0.6775, 0.6218], ["Al", 0.1662, 0.7252, 0.5642], ["O", 0.7729, 0.3224, 0.3157], ["Ta", 0.2856, 0.9139, 0.8076], ["Ta", 0.9696, 0.6593, 0.7483], ["O", 0.7971, 0.5043, 0.3815], ["O", 0.5315, 0.1529, 0.3438], ["Al", 0.7061, 0.7498, 0.579], ["Ta", 0.3444, 0.6093, 0.6048], ["O", 0.0966, 0.6831, 0.406], ["Al", 0.5586, 0.891, 0.6655], ["O", 0.5298, 0.8489, 0.8568], ["Al", 0.8562, 0.2301, 0.3101], ["O", 0.5532, 0.8126, 0.4804], ["O", 0.6043, 0.4653, 0.3108], ["O", 0.0549, 0.6264, 0.5192], ["O", 0.0579, 0.9034, 0.4582], ["O", 0.3142, 0.3909, 0.3951], ["Al", 0.3041, 0.1747, 0.7505], ["O", 0.9644, 0.2244, 0.3547], ["O", 0.3447, 0.0848, 0.4671], ["O", 0.8746, 0.2498, 0.7918], ["Al", 0.5015, 0.9807, 0.877], ["O", 0.1216, 0.6429, 0.7233], ["Ta", 0.2749, 0.4349, 0.7206], ["O", 0.6146, 0.4995, 0.7065], ["O", 0.7567, 0.8379, 0.4316], ["Ta", 0.3944, 0.102, 0.4015], ["N", 0.5866, 0.0158, 0.7155], ["N", 0.5303, 0.4607, 0.4859], ["O", 0.4624, 0.878, 0.2829], ["Ta", 0.0874, 0.7533, 0.4713], ["O", 0.7212, 0.9028, 0.5626], ["O", 0.2877, 0.0775, 0.6074], ["Ta", 0.4187, 0.3785, 0.5424], ["O", 0.6465, 0.2877, 0.6466], ["O", 0.3339, 0.4783, 0.5559], ["O", 0.6936, 0.3118, 0.8468], ["O", 0.0042, 0.5569, 0.3144], ["O", 0.256, 0.1213, 0.3777], ["O", 0.4474, 0.6111, 0.3125], ["O", 0.7612, 0.7029, 0.6298], ["O", 0.4639, 0.9943, 0.5259], ["O", 0.9592, 0.1661, 0.5932], ["Ta", 0.7342, 0.5306, 0.4982], ["N", 0.2424, 0.6003, 0.2436], ["Al", 0.5939, 0.3374, 0.7006], ["O", 0.9891, 0.9611, 0.2602], ["O", 0.2657, 0.0821, 0.233], ["Al", 0.3309, 0.544, 0.3645], ["Ta", 0.604, 0.6265, 0.6664], ["O", 0.539, 0.0521, 0.8153], ["Al", 0.8352, 0.0761, 0.5495], ["O", 0.1819, 0.4157, 0.335], ["Ta", 0.0218, 0.2568, 0.6502], ["O", 0.607, 0.1036, 0.9151], ["O", 0.2875, 0.3152, 0.7615], ["O", 0.2729, 0.2064, 0.5299], ["Al", 0.2826, 0.7486, 0.3968], ["O", 0.6579, 0.043, 0.6291], ["O", 0.3183, 0.7158, 0.5529], ["O", 0.163, 0.4784, 0.6248], ["O", 0.0225, 0.0594, 0.778], ["O", 0.4013, 0.7655, 0.6438], ["Al", 0.2651, 0.1444, 0.6602], ["O", 0.5751, 0.1107, 0.4347], ["Ta", 0.9551, 0.9854, 0.4413], ["Al", 0.1375, 0.1134, 0.2433], ["O", 0.2831, 0.7949, 0.4613], ["Ta", 0.5607, 0.9314, 0.7785], ["O", 0.8928, 0.5498, 0.6872], ["O", 0.5649, 0.5997, 0.3928], ["O", 0.1861, 0.1882, 0.3043], ["O", 0.2639, 0.6608, 0.3377], ["O", 0.1887, 0.2533, 0.6633], ["Ta", 0.9108, 0.8763, 0.3168], ["Al", 0.4157, 0.8307, 0.503], ["N", 0.1013, 0.8254, 0.788], ["Al", 0.3751, 0.7048, 0.2864], ["N", 0.7344, 0.9486, 0.7854], ["Ta", 0.6576, 0.3639, 0.3474], ["O", 0.3781, 0.6619, 0.4126], ["O", 0.6132, 0.7812, 0.6923], ["N", 0.5179, 0.2338, 0.5458], ["Ta", 0.3326, 0.074, 0.5403], ["Ta", 0.1293, 0.2322, 0.368], ["O", 0.3337, 0.0926, 0.7954], ["H", 0.3276, 0.1083, 0.2066], ["H", 0.2429, 0.1532, 0.3171], ["H", 0.0413, 0.2435, 0.2198], ["H", 0.2529, 0.5849, 0.2082], ["H", 0.6045, 0.8411, 0.8686], ["H", 0.6503, 0.1887, 0.8972], ["H", 0.3157, 0.6572, 0.7635], ["H", 0.7091, 0.3947, 0.8611]]}, "definitions": "The barrier for holes is the channel's valence edge less the insulator's, and that for electrons is the insulator's conduction edge less the channel's. By our own rule, the glass's valence edge passes over one filled level for every 20 anions, which in oxides usually puts it 0.2 to 0.7 eV under the highest, and with nitrogen can put it further. Its conduction edge passes over up to as many empty levels that are spread over fewer than ten atoms.", "run_times": ["r²SCAN and HSE06 on the channel in our DFT code, 2 runs (3 to 12 atoms): 10 to 58 s each on 16 vCPUs (AMD EPYC).", "melt, quench and vibrations of the glass with PET-MAD, 6 runs (110 atoms): 1,590 to 1,681 s each on 4 vCPUs (AMD EPYC).", "r²SCAN relaxation of the glass in our DFT code, 6 runs (110 atoms): 153 to 321 s each on 16 vCPUs (AMD EPYC, Intel Xeon).", "levels of the glass in our DFT code, once with HSE06 and twice with dielectric-dependent PBE0, 6 runs (110 atoms): 190 to 351 s each on 16 vCPUs (AMD EPYC).", "melt and quench of the film with PET-MAD, 16 runs (140 atoms): 858 to 1,289 s each on 4 vCPUs (Intel Xeon).", "relaxation of the sheet on the film with PET-MAD and D3, 16 runs (176 atoms): 309 to 745 s each on 4 vCPUs (AMD EPYC, Intel Xeon).", "r²SCAN+rVV10 relaxation of the stack in our DFT code, 16 runs (176 atoms): 89 to 219 s each on 16 vCPUs (AMD EPYC, Intel Xeon)."]}